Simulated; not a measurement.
{"formula": "Li3AlSb2", "space_group": "Ibam", "property": "band gap", "method": {"name": "HSE06, without phonons or spin–orbit coupling, but for the values that name the coupling", "program": "dft", "known_error": "In our tests on 27 semiconductors to which it gave under 1 eV, HSE06 missed the measured gap by 0.2 eV on average."}, "notes": ["The change that spin–orbit coupling makes to the gap is from HSE06 made self-consistent with it.", "In our tests on 16 gaps under 4 eV, HSE06 with the coupling was 0.2 eV narrower than measured on average, and it can be 1 eV narrower in an ionic crystal.", "Coordinates of k are in the reciprocal axes of the conventional cell."], "caution": "The crystal's structure or ground state is in some doubt; see the notes after the results.", "structure": {"cell": {"a": 5.871, "b": 13.9, "c": 6.467}, "sites": [["Li", "4a", 0, 0, 0.25], ["Li", "8j", 0.2392, 0.1755, 0], ["Al", "4b", 0.5, 0, 0.25], ["Sb", "8j", 0.2355, 0.3794, 0]], "relaxed_in": "r²SCAN", "starting_structure": "a calculated one, made by putting other elements into a structure from the Materials Project or the Crystallography Open Database and relaxing it with the learned potential PET-OMat"}, "values": {"band_gap_eV": 0.51, "gap_type": "indirect", "valence_top_at": "Γ", "conduction_bottom_at": "zone-boundary point k = (0, 1, 0)", "least_direct_gap_eV": 0.98, "least_direct_gap_at": "zone-boundary point k = (0, 1, 0)", "band_gap_with_spin_orbit_eV": 0.37, "least_direct_gap_with_spin_orbit_eV": 0.91}, "ground_state": {"method": "r²SCAN", "program": "dft", "energy_above_hull_meV_per_atom": 36, "band_gap_eV": 0.4, "band_gap_with_spin_orbit_eV": 0.27, "magnetic_order": "none"}, "notes_on_the_results": {"notes": ["The remaining notes are on the crystal's structure and ground state.", "The crystal lies 36 meV per atom above another structure of this formula, one from our own calculations in space group I-42d."]}, "run_times": {"this_property": ["HSE06 single point with band energies (12 atoms, 64 k-points, bands at 2 k-points): 17 s on 16 vCPUs (Intel Xeon).", "HSE06 single point (12 atoms, 16 k-points): 6 s on 16 vCPUs (Intel Xeon).", "HSE06+SOC single point (12 atoms, 16 k-points): 18 s on 16 vCPUs (AMD EPYC).", "Together these used 11 vCPU-minutes."]}}